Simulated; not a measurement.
{"solid": "PdAl2", "about": "A crystal that was calculated as a possible film or rival in conductors' atomic layer deposition. It may be unstable, or no solid at these temperatures. It was relaxed from a database's structure, with no shaking. No other forms were searched, so this needn't be the lowest or the usual one.", "method": "Plane-wave PAW DFT, with no Hubbard U or spin–orbit coupling. rev-vdW-DF2 made the structures, and the other functionals are single points on those. Each energy had a search for lower electronic states, and is extrapolated to no smearing. optB88-vdW is close kin to rev-vdW-DF2, so their agreement shows little, and RPBE has no dispersion, which leaves layered and molecular crystals strained or unbound. Every functional's thermal terms come from rev-vdW-DF2's harmonic phonons (by phonopy), at a fixed volume, with no electronic, magnetic or configurational entropy. Melting, sublimation and other changes of phase are ignored.", "lab_check": "Against 26 measured enthalpies of formation of silicides and aluminides, the mean absolute error was 0.032 eV an atom (5.9% of the mean size) in rev-vdW-DF2, 0.046 (8.6%) in r²SCAN+rVV10, 0.049 (9.1%) in optB88-vdW and 0.026 (4.8%) in RPBE. In rev-vdW-DF2, 226 differences between them of over 0.1 eV an atom (0.29 on average) were 15% off, and 100% had the right sign. So rev-vdW-DF2 met our pass mark (0.07 eV an atom and 15%, with differences under 50% off and 85% right in sign). Other solids weren't checked.", "formation_in_eV_an_atom": {"from": "solid Pd and solid Al", "static_energy": {"rev-vdW-DF2": -0.629, "r²SCAN+rVV10": -0.613, "optB88-vdW": -0.669, "RPBE": -0.598}, "agreement_on_that": "The methods agree on the sign, and range over 0.07 eV an atom, or 11% of their mean.", "enthalpy_at_298_K": {"rev-vdW-DF2": -0.628, "r²SCAN+rVV10": -0.612, "optB88-vdW": -0.668, "RPBE": -0.597}, "free_energy_at_200_°C": {"rev-vdW-DF2": -0.619, "r²SCAN+rVV10": -0.603, "optB88-vdW": -0.659, "RPBE": -0.588}, "free_energy_at_300_°C": {"rev-vdW-DF2": -0.617, "r²SCAN+rVV10": -0.601, "optB88-vdW": -0.657, "RPBE": -0.586}, "free_energy_at_400_°C": {"rev-vdW-DF2": -0.615, "r²SCAN+rVV10": -0.599, "optB88-vdW": -0.655, "RPBE": -0.584}}, "in_rev-vdW-DF2": {"space_group": "Fm-3m (225)", "volume_in_Å³_an_atom": 17.33, "shortest_distances_in_Å": {"Al–Al": 2.962, "Al–Pd": 2.565}, "structure": {"cell": {"a_Å": 4.189, "b_Å": 4.189, "c_Å": 4.189, "alpha": 60.0, "beta": 60.0, "gamma": 60.0}, "fractional_positions": "Al 0.2500 0.2500 0.2500; Al 0.7500 0.7500 0.7500; Pd 0.0000 0.0000 0.0000"}, "phonons": {"atoms_in_the_supercell": 24, "highest_in_cm⁻¹_with_no_LO–TO_splitting": 286, "zero_point_energy_in_eV_an_atom": 0.037, "entropy_at_298_K_in_J/K_a_mole_of_formula_units": 86.7}}, "doubts": ["All four functionals make solid Pd a weak ferromagnet, which the real metal isn't. The energies of formation count from that state."], "run_times": ["rev-vdW-DF2 relaxation of a crystal (3 atoms): 20 s on 16 vCPUs (Intel Xeon).", "rev-vdW-DF2 single point, with a search for lower electronic states (3 atoms): 8 s on 16 vCPUs (Intel Xeon).", "r²SCAN+rVV10 single point, with a search for lower electronic states (3 atoms): 13 s on 16 vCPUs (AMD EPYC).", "optB88-vdW single point, with a search for lower electronic states (3 atoms): 11 s on 16 vCPUs (Intel Xeon).", "RPBE single point, with a search for lower electronic states (3 atoms): 11 s on 16 vCPUs (Intel Xeon).", "rev-vdW-DF2 forces for phonopy's finite displacements, in the DFT code (24 atoms): 13 s on 16 vCPUs (AMD EPYC)."]}